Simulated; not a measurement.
{"title": "SiH₂Cl₂(g) → SiHCl₂* + H*, at two neighbouring top atoms (bare Si and bare Si) on otherwise H-covered Si(111)", "sort": "dissociative adsorption", "process": "epitaxy on Si from the vapour, or its doping, pretreatment or contamination", "equation": "SiH₂Cl₂(g) → SiHCl₂* + H*", "surface": "H-covered Si(111): unreconstructed. Each dangling bond bears H, except at the reacting site. The site is two neighbouring top atoms (Si and Si), which are bare. What it costs to uncover a site isn't counted. In the equation, * marks a group on the surface.", "molecules": ["dichlorosilane"], "series": [{"series": "dissociative adsorption, as the face changes (reaction: SiH₂Cl₂(g) → SiHCl₂* + H*; crystal: Si; cover of the other sites: H)", "what_changes": "the face", "here": "(111), at two neighbouring top atoms (bare Si and bare Si)"}, {"series": "dissociative adsorption, as the reaction changes (crystal: Si; face: (111); cover of the other sites: H; at two neighbouring top atoms (bare Si and bare Si))", "what_changes": "the reaction", "here": "SiH₂Cl₂(g) → SiHCl₂* + H*"}], "method": {"slab": "The slab has 8 atomic layers, and was built at the bulk's r²SCAN+rVV10 lattice constants. Its lowest two layers are held, as is the underside's ending of H. The top's reconstruction and cover were chosen, and weren't tested against others. For this record DFT relaxed all but the 27 held atoms of the slab's 88 (Si₇₂H₁₆), in a periodic cell of 11.53 by 11.53 Å at 120° (1.15 nm²) that is 30 Å high.", "dft": "Plane-wave PAW DFT in our DFT code, with a cutoff of 510 eV (around which the plane waves fade out), a 2×2 mesh of k-points shifted from Γ by 0.5 and 0.5 of a step, Gaussian smearing of 0.02 eV and a dipole correction. Each gas is one molecule in a box, at the same cutoff. Structures were converged on r²SCAN+rVV10's own forces, to 0.03 eV/Å unless a doubt says otherwise, by our optimiser, in which a learned potential only chooses the next point. Each energy is then a single point with a search for lower electronic states, magnetic ones included. The values in HSE06-D3(BJ), rev-vdW-DF2 and RPBE are such single points on r²SCAN+rVV10's structures, and not those methods' own minima or saddles. RPBE has no dispersion term, so can put a state that dispersion binds, as it does a large adsorbed molecule, far too high.", "search": "Paths were searched with the potential PET-MAD (PET-MAD-S 1.6, learned from r²SCAN without spin), with D3(BJ) added. From 2 choices of reacting atoms it relaxed 101 poses with the bonds half made, tried to climb from 7 of them to saddles, and drove the bonds from 10 other starts, and found 10 paths, repeats included. 2 of the lowest paths were then tried in DFT. The record gives one that runs downhill from the gas if there is one, and otherwise the lowest, preferring those without side reactions. Each saddle has a negative curvature in DFT, and was followed down on both sides. A lower path, or another reaction altogether, may exist. Any barrier between the gas and the path's start wasn't searched for in DFT.", "zero_point_terms": "They are harmonic, from the vibrations of 12 atoms at and around the reacting bonds, with all the others held. Each is for r²SCAN+rVV10's own states, and needn't suit a method whose value is between others."}, "known_errors": ["This sort of step missed our check against measurements. Against 3 measured activation energies of hydrides' and HCl's sticking on Si(001) and Ge(001), with zero-point terms added and the lowest of our mechanisms for each, r²SCAN+rVV10 was off by 0.33 eV on average (98% of their mean size), and too low in each. On the same structures the error was 0.26 eV (77%) in HSE06-D3(BJ), 0.21 eV (62%) in rev-vdW-DF2, 0.19 eV (57%) in RPBE. An apparent activation energy of sticking is only a rough measure of the saddle's energy from the gas.", "In 94 random steps of this kind, a second search with two to four times the tries found a path more than 0.1 eV lower, or one with no barrier, in 6, where barriers averaged 1.0 eV. Six slower ones hadn't ended, and neither search can find a mechanism that wasn't among its routes.", "On our structures, mostly of non-metals, VASP's single points repeated 133 of r²SCAN+rVV10's barriers to 0.008 eV on average (1% of their mean size), and 159 reaction energies to 0.012 eV (1%). A finer k-mesh moved such values by under 0.01 eV on average (under 1%), and by 0.17 eV at most.", "Energies are electronic ones, extrapolated to no smearing, with no zero-point, thermal or entropy terms and no spin–orbit coupling. They hold for this slab and coverage, and the slab's size wasn't varied for this case."], "reacting_bonds": {"site_and_mechanism": "SiHCl₂ goes to a surface Si atom and H to the other", "bonds_to_form": ["Si89–Si5", "H92–Si1"], "bonds_to_break": ["Si89–H92"]}, "outcome": "One saddle was found on the path.", "values": [{"quantity": "barrier", "definition": "The energy of the saddle less that of the path's start.", "eV": {"r²SCAN+rVV10": 0.13, "HSE06-D3(BJ)": 0.13, "rev-vdW-DF2": -0.04, "RPBE": 0.12}, "agreement": "The slab's 3 methods with dispersion disagree on the sign, and span 0.17 eV, or 131% of r²SCAN+rVV10's value.", "zero_point_term_to_add_eV": {"r²SCAN+rVV10": -0.06}}, {"quantity": "saddle's energy from the gas", "definition": "The energy of the saddle less that of the reactants apart. It's negative where the saddle lies below the gas's level.", "eV": {"r²SCAN+rVV10": -0.18, "HSE06-D3(BJ)": -0.36, "rev-vdW-DF2": -0.39, "RPBE": 0.29}, "agreement": "The slab's 3 methods with dispersion agree on the sign, and span 0.21 eV, or 117% of r²SCAN+rVV10's value. RPBE, without dispersion, has the opposite sign to r²SCAN+rVV10.", "zero_point_term_to_add_eV": {"r²SCAN+rVV10": -0.06}}, {"quantity": "reverse barrier", "definition": "The energy of the saddle less that of the path's end.", "eV": {"r²SCAN+rVV10": 2.37, "HSE06-D3(BJ)": 2.4, "rev-vdW-DF2": 2.2, "RPBE": 2.15}, "agreement": "The slab's 3 methods with dispersion span 0.20 eV, or 8% of r²SCAN+rVV10's value.", "zero_point_term_to_add_eV": {"r²SCAN+rVV10": -0.08}}, {"quantity": "largest rise", "definition": "Each method's own largest rise from one state to a later one, between the reactants and the products, among the states that it calculated. In r²SCAN+rVV10 it's from the path's start to the saddle.", "eV": {"r²SCAN+rVV10": 0.13, "HSE06-D3(BJ)": 0.13, "rev-vdW-DF2": 0.0, "RPBE": 0.29}, "agreement": "The slab's 3 methods with dispersion span 0.13 eV, or 100% of r²SCAN+rVV10's value.", "zero_point_term_to_add_eV": {"r²SCAN+rVV10": -0.06}}, {"quantity": "adsorption energy", "definition": "The energy of the path's start less that of the reactants apart. It's negative where the gas binds, before it reacts. Only places near the reacting sites were searched.", "eV": {"r²SCAN+rVV10": -0.31, "HSE06-D3(BJ)": -0.49, "rev-vdW-DF2": -0.35, "RPBE": 0.16}, "agreement": "The slab's 3 methods with dispersion agree on the sign, and span 0.18 eV, or 58% of r²SCAN+rVV10's value. RPBE, without dispersion, has the opposite sign to r²SCAN+rVV10.", "zero_point_term_to_add_eV": {"r²SCAN+rVV10": 0.0}}, {"quantity": "reaction energy", "definition": "The energy of the path's end less that of the reactants apart. It's negative where the step releases energy. The product is the minimum in which this path ends, and may not be the lowest.", "eV": {"r²SCAN+rVV10": -2.55, "HSE06-D3(BJ)": -2.76, "rev-vdW-DF2": -2.58, "RPBE": -1.86}, "agreement": "The slab's 3 methods with dispersion agree on the sign, and span 0.21 eV, or 8% of r²SCAN+rVV10's value. RPBE, without dispersion, has the same sign as r²SCAN+rVV10.", "zero_point_term_to_add_eV": {"r²SCAN+rVV10": 0.02}}], "rate_constants": {"about": "log₁₀ of rates in s⁻¹ over one saddle at one site, by harmonic transition-state theory. Each takes its method's energies, and r²SCAN+rVV10's quantum vibrations of the atoms that the zero-point terms cover, with those under 50 cm⁻¹ raised to that. The spread is that of the methods with dispersion. It isn't the whole error, since tunnelling, other paths, anharmonic motion and the other atoms' entropy are left out. None is given where a barrier is too low for the theory, or from a molecule that the method binds by under 3kT. They haven't been checked against measurements, and aren't rates of growth or etching.", "tables": [{"of": "From the gas over the saddle. It's for a free site and an ideal gas at 1 Torr, and holds while adsorbed molecules mostly desorb again. None is given where they would mostly fill the site.", "rates": [{"celsius": 400, "log10_per_second": {"r²SCAN+rVV10": 2.9, "HSE06-D3(BJ)": 4.3, "rev-vdW-DF2": 4.5, "RPBE": -0.5}, "spread_in_decades": 1.6}, {"celsius": 600, "log10_per_second": {"r²SCAN+rVV10": 2.8, "HSE06-D3(BJ)": 3.8, "rev-vdW-DF2": 4.0, "RPBE": 0.1}, "spread_in_decades": 1.2}, {"celsius": 800, "log10_per_second": {"r²SCAN+rVV10": 2.7, "HSE06-D3(BJ)": 3.6, "rev-vdW-DF2": 3.7, "RPBE": 0.5}, "spread_in_decades": 1.0}, {"celsius": 1000, "log10_per_second": {"r²SCAN+rVV10": 2.7, "HSE06-D3(BJ)": 3.4, "rev-vdW-DF2": 3.5, "RPBE": 0.9}, "spread_in_decades": 0.8}]}, {"of": "From the path's start over the saddle. The molecule can desorb instead, so this doesn't rank gases by how readily they react.", "rates": [{"celsius": 400, "log10_per_second": {"r²SCAN+rVV10": 11.7, "HSE06-D3(BJ)": 11.7, "rev-vdW-DF2": null, "RPBE": null}}, {"celsius": 600, "log10_per_second": {"r²SCAN+rVV10": 11.8, "HSE06-D3(BJ)": 11.8, "rev-vdW-DF2": null, "RPBE": null}}, {"celsius": 800, "log10_per_second": {"r²SCAN+rVV10": 11.9, "HSE06-D3(BJ)": 11.9, "rev-vdW-DF2": null, "RPBE": null}}, {"celsius": 1000, "log10_per_second": {"r²SCAN+rVV10": null, "HSE06-D3(BJ)": 12.0, "rev-vdW-DF2": null, "RPBE": null}}]}, {"of": "Backwards from the path's end over the saddle.", "rates": [{"celsius": 400, "log10_per_second": {"r²SCAN+rVV10": -3.9, "HSE06-D3(BJ)": -4.1, "rev-vdW-DF2": -2.6, "RPBE": -2.3}, "spread_in_decades": 1.5}, {"celsius": 600, "log10_per_second": {"r²SCAN+rVV10": 0.1, "HSE06-D3(BJ)": -0.1, "rev-vdW-DF2": 1.1, "RPBE": 1.4}, "spread_in_decades": 1.2}, {"celsius": 800, "log10_per_second": {"r²SCAN+rVV10": 2.6, "HSE06-D3(BJ)": 2.5, "rev-vdW-DF2": 3.4, "RPBE": 3.6}, "spread_in_decades": 0.9}, {"celsius": 1000, "log10_per_second": {"r²SCAN+rVV10": 4.3, "HSE06-D3(BJ)": 4.2, "rev-vdW-DF2": 5.0, "RPBE": 5.2}, "spread_in_decades": 0.8}]}]}, "notes": ["HSE06-D3(BJ)'s values are less sure, since the program warned of the saddle (dispersion reference change)."], "states": {"about": "All of these are r²SCAN+rVV10's, unless a key names another method. An atom's number is its place in the cell, and a bonded neighbour is any atom within about 1.3 times the sum of the covalent radii, which at a saddle can be a mere contact. Energies count from the surface before the step, with any arriving gas far away. An imaginary wavenumber is from DFT's curvature along a direction that the optimiser's model gave, so its size is a lower limit. Stiff vibrations are the harmonic ones above 1300 cm⁻¹, of the atoms around the reacting bonds alone. Bader's charges are left out where their basins were doubtful, and on a slab with covalent bonds between like atoms, where their signs can mislead. Löwdin's are on another scale, and are too positive by the electrons that their orbitals miss, as their mean shows. Atoms' moments are Hirshfeld's. A slab's gap and edges are those of the whole thin slab at its k-points, surface states and underside included, so they aren't the material's own. Those points omit Γ, so they can overstate even the slab's gap, and serve only to compare states. Where a molecule has no bound empty level, its LUMO is a state of its box. The dipole is the whole cell's, and is positive where its positive end is on top.", "in_order": [{"state": "the surface before the step", "is": "a minimum", "bonded_neighbours_Å": {"Si1": "Si10 2.33, Si14 2.33, Si13 2.33", "Si5": "Si18 2.33, Si14 2.33, Si17 2.33"}, "loewdin_charges_e": {"Si1": 0.03, "Si5": 0.03, "mean of all atoms": 0.04}, "moments_muB": {"cell": 0.0, "Si1": -0.58, "Si5": 0.58}, "gap_eV": {"r²SCAN+rVV10": 1.05, "HSE06-D3(BJ)": 1.42}, "band_edges_from_the_vacuum_eV": {"r²SCAN+rVV10": {"highest_filled": -5.02, "lowest_empty": -3.98}, "HSE06-D3(BJ)": {"highest_filled": -5.24, "lowest_empty": -3.82}}, "dipole_e_Å": -0.02}, {"state": "the arriving gas", "is": "a molecule of SiH₂Cl₂", "lengths_Å": {"Si89–H92": 1.47}, "stiff_vibrations_per_cm": [2268, 2280], "bonded_neighbours_Å": {"Si89": "H92 1.47, H93 1.47, Cl90 2.04, Cl91 2.04", "H92": "Si89 1.47"}, "loewdin_charges_e": {"Si89": 0.97, "H92": -0.08, "mean of all atoms": 0.07}, "homo_lumo_gap_eV": {"r²SCAN+rVV10": 7.38, "HSE06-D3(BJ)": 8.03}}, {"state": "the path's start", "is": "a minimum", "energy_eV": -0.31, "lengths_Å": {"Si89–Si5": 3.44, "H92–Si1": 2.85, "Si89–H92": 1.48}, "stiff_vibrations_per_cm": [2196, 2262], "bonded_neighbours_Å": {"Si1": "Si10 2.33, Si14 2.33, Si13 2.33", "Si5": "Si18 2.32, Si14 2.32, Si17 2.33", "Si89": "H93 1.47, H92 1.48, Cl90 2.04, Cl91 2.05", "H92": "Si89 1.48"}, "loewdin_charges_e": {"Si1": 0.02, "Si5": 0.02, "Si89": 0.92, "H92": -0.11, "mean of all atoms": 0.04}, "moments_muB": {"cell": 0.0, "Si1": -0.55, "Si5": 0.5}, "gap_eV": {"r²SCAN+rVV10": 1.05, "HSE06-D3(BJ)": 1.41}, "dipole_e_Å": -0.22}, {"state": "the saddle", "is": "a saddle", "energy_eV": -0.18, "lengths_Å": {"Si89–Si5": 2.96, "H92–Si1": 2.11, "Si89–H92": 1.56}, "angles_deg": {"H92–Si89–Si5": 66, "Si89–H92–Si1": 177}, "imaginary_wavenumber_per_cm": 257, "stiff_vibrations_per_cm": [1532, 2227], "bonded_neighbours_Å": {"Si1": "Si14 2.31, Si13 2.33, Si10 2.35", "Si5": "Si14 2.32, Si17 2.34, Si18 2.35", "Si89": "H93 1.48, H92 1.56, Cl91 2.05, Cl90 2.07", "H92": "Si89 1.56"}, "loewdin_charges_e": {"Si1": 0.08, "Si5": -0.01, "Si89": 0.85, "H92": -0.1, "mean of all atoms": 0.04}, "moments_muB": {"cell": 0.0, "Si1": -0.32, "Si5": 0.29}, "gap_eV": {"r²SCAN+rVV10": 0.81, "HSE06-D3(BJ)": 1.12}, "dipole_e_Å": -0.35}, {"state": "the path's end", "is": "a minimum", "energy_eV": -2.55, "lengths_Å": {"Si89–Si5": 2.34, "H92–Si1": 1.49, "Si89–H92": 4.14}, "stiff_vibrations_per_cm": [2168, 2219], "bonded_neighbours_Å": {"Si1": "H92 1.49, Si10 2.35, Si14 2.35, Si13 2.35", "Si5": "Si89 2.34, Si14 2.35, Si18 2.35, Si17 2.35", "Si89": "H93 1.48, Cl90 2.06, Cl91 2.06, Si5 2.34", "H92": "Si1 1.49"}, "loewdin_charges_e": {"Si1": 0.15, "Si5": -0.01, "Si89": 0.8, "H92": -0.04, "mean of all atoms": 0.04}, "gap_eV": {"r²SCAN+rVV10": 1.26, "HSE06-D3(BJ)": 1.68}, "dipole_e_Å": -0.17}]}, "structures": {"about": "Positions in Å of the reacting groups and the atoms that hold them, with the vacuum along +z. The slab is periodic in its plane, so two bonded atoms may be printed a cell apart. The minima and saddles are r²SCAN+rVV10's.", "the path's start": "Si1 0.01 2.20 17.60; Si5 1.94 5.55 17.55; Si10 0.01 -0.01 16.90; Si13 -1.92 3.32 16.91; Si14 1.93 3.32 16.92; Si17 0.00 6.66 16.90; Si18 3.87 6.66 16.90; Si89 0.77 5.06 20.75; Cl90 -0.35 4.63 22.40; Cl91 2.75 4.76 21.17; H92 0.36 4.12 19.68; H93 0.56 6.48 20.41", "the saddle": "Si1 0.05 2.27 17.55; Si5 1.90 5.49 17.64; Si10 0.01 0.00 16.96; Si13 -1.92 3.34 16.90; Si14 1.98 3.32 16.83; Si17 0.01 6.64 16.89; Si18 3.83 6.64 16.95; Si89 0.78 4.66 20.24; Cl90 -0.57 3.81 21.58; Cl91 2.65 4.34 21.02; H92 0.48 3.68 19.07; H93 0.43 6.09 20.29", "the path's end": "Si1 0.00 2.21 17.68; Si5 1.92 5.55 17.66; Si10 0.00 0.00 16.89; Si13 -1.92 3.33 16.91; Si14 1.93 3.32 16.93; Si17 -0.01 6.66 16.91; Si18 3.86 6.66 16.91; Si89 1.93 5.74 19.99; Cl90 0.27 4.86 20.83; Cl91 3.59 4.85 20.82; H92 -0.01 2.17 19.17; H93 1.93 7.15 20.44"}, "run_times": ["relaxations with the learned potential PET-MAD and D3(BJ) (88 atoms): 55 s on 8 vCPUs (AMD EPYC).", "r²SCAN+rVV10 relaxation in our DFT code, with the learned potential PET-MAD choosing the steps, 8 runs (88 to 93 atoms): 64 to 260 s each on 16 vCPUs (AMD EPYC, Intel Xeon).", "r²SCAN+rVV10 single point in our DFT code, with a search for lower electronic states, 11 runs (88 to 93 atoms): 147 to 241 s each on 16 vCPUs (AMD EPYC, Intel Xeon).", "search for the step's paths with the learned potential PET-MAD and D3(BJ) (93 atoms): 2,129 s on 16 vCPUs (AMD EPYC).", "r²SCAN+rVV10 relaxation of a molecule in our DFT code, with the learned potential PET-MAD choosing the steps (5 atoms): 17 s on 8 vCPUs (AMD EPYC).", "r²SCAN+rVV10 single point of a molecule in our DFT code, with a search for lower electronic states (5 atoms): 21 s on 8 vCPUs (AMD EPYC).", "r²SCAN+rVV10 search for saddles and their ends in our DFT code, with the learned potential PET-MAD choosing the steps (93 atoms): 2,225 s on 16 vCPUs (AMD EPYC).", "rev-vdW-DF2 single point of a molecule in our DFT code, with a search for lower electronic states (5 atoms): 11 s on 8 vCPUs (AMD EPYC).", "RPBE single point of a molecule in our DFT code, with a search for lower electronic states (5 atoms): 7 s on 8 vCPUs (AMD EPYC).", "HSE06-D3(BJ) single point of a molecule in our DFT code, with a search for lower electronic states (5 atoms): 16 s on 8 vCPUs (AMD EPYC).", "rev-vdW-DF2 single point in our DFT code, with a search for lower electronic states (88 atoms): 106 s on 16 vCPUs (AMD EPYC).", "RPBE single point in our DFT code, with a search for lower electronic states (88 atoms): 96 s on 16 vCPUs (AMD EPYC).", "HSE06-D3(BJ) single point in our DFT code, with a search for lower electronic states (88 atoms): 16 s on one H200.", "rev-vdW-DF2 single points on 3 structures in our DFT code, with a search for lower electronic states (93 atoms): 296 s on 16 vCPUs (AMD EPYC).", "RPBE single points on 3 structures in our DFT code, with a search for lower electronic states (93 atoms): 272 s on 16 vCPUs (AMD EPYC).", "HSE06-D3(BJ) single points on 3 structures in our DFT code, with a search for lower electronic states (93 atoms): 48 s on one H200.", "r²SCAN+rVV10 force constants by finite differences in our DFT code, 4 runs (88 to 93 atoms): 518 to 2,739 s each on 16 vCPUs (AMD EPYC).", "r²SCAN+rVV10 force constants by finite differences in our DFT code (5 atoms): 58 s on 8 vCPUs (AMD EPYC)."]}